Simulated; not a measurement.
{"formula": "CaPb3Br8", "space_group": "R-3m", "property": "effective masses", "method": {"name": "r²SCAN+rVV10 without spin–orbit coupling or phonons, as the bare bands' conductivity masses, averaged over each edge's carriers at 300 K", "program": "The DFT code and BoltzTraP2 26.3.1", "known_error": "Without spin–orbit coupling, masses in compounds of Tl, Pb, Bi, Po or At can be far off, and in our tests on two lead chalcogenides were about four times the measured ones or more."}, "notes": ["A carrier's mass is the harmonic mean over directions.", "The distance to the next band is the least at one k-point, among the states within 0.1 eV of the edge.", "Spin–orbit coupling on its heavy atoms can change the masses markedly.", "Coordinates of k are in the reciprocal axes of the conventional cell.", "The remaining notes are on the crystal's structure and ground state.", "Without spin–orbit coupling, the gap in r²SCAN+rVV10 of a halide of Tl or Pb is typically about 10% too narrow.", "With spin–orbit coupling a gap in r²SCAN+rVV10 is usually too narrow, so it needn't be nearer the real one than the gap without."], "structure": {"cell": {"a": 8.774, "c": 18.637}, "sites": [["Ca", "3a", 0, 0, 0], ["Pb", "9e", 0.5, 0, 0], ["Br", "6c", 0, 0, 0.2444], ["Br", "18h", 0.16, 0.84, 0.0859]], "relaxed_in": "r²SCAN+rVV10", "starting_structure": "a calculated one from the Alexandria database"}, "values": {"electron_mass_mₑ": 0.65, "electron_masses_by_direction_mₑ": {"in the ab plane": 0.44, "along c": 26}, "electron_density_of_states_mass_mₑ": 1.5, "effective_density_of_conduction_states_at_300_K_per_cm3": 4.5e+19, "conduction_bottom_at": "zone-boundary point k = (0, 0, 1.5)", "distance_to_the_next_conduction_band_eV": 0.5, "hole_mass_mₑ": 1.3, "hole_masses_by_direction_mₑ": {"in the ab plane": 1.2, "along c": 1.8}, "hole_density_of_states_mass_mₑ": 3.3, "effective_density_of_valence_states_at_300_K_per_cm3": 1.5e+20, "valence_top_at": "zone-boundary point k = (0, 0.5, 1)", "distance_to_the_next_valence_band_eV": 0.04}, "ground_state": {"method": "r²SCAN+rVV10", "program": "dft", "energy_above_hull_meV_per_atom": 29, "magnetic_order": "none"}, "run_times": {"this_property": ["r²SCAN+rVV10 single point with band energies, 2 runs (12 atoms, 3×3×3 k-mesh): 10 s (bands at 1 k-point) and 12 s (bands at 19 k-points) on 4 vCPUs (Intel Xeon).", "r²SCAN+rVV10 single point with band energies, 5 runs (12 atoms, 3×3×3 k-mesh): from 10 s (bands at 137 k-points) to 23 s (bands at 258 k-points) on 16 vCPUs (Intel Xeon), summing to 80 s.", "BoltzTraP2, band interpolation and Boltzmann transport (12 atoms, 4 bands, 434 irreducible k-points): 7 s on 4 vCPUs (AMD EPYC).", "Together these used 23 vCPU-minutes."]}}